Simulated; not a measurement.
{"formula": "SnNbF7", "space_group": "P2_1/m", "property": "band gap under pressure", "method": {"name": "r²SCAN+rVV10, from cells of slightly less and more volume with the shape and atoms relaxed, at 0 K", "program": "dft", "known_error": "In our tests of r²SCAN on nine mostly stiff crystals without moments, the gap's dE/d ln V was on average 1.0 eV from the measured one and its dE/dP 7 meV per GPa, though a soft crystal's error per GPa can be many times that."}, "notes": ["Its molecules, chains or layers are only weakly bound to one another, so the modulus, and any slope per GPa, is rough.", "The slopes leave out spin–orbit coupling, which can change them.", "The remaining notes are on the crystal's structure and ground state.", "The gap of a halide in r²SCAN+rVV10 is typically 25 to 35% too narrow, by our tests."], "caution": "Some of these results are doubtful; see the notes after them.", "structure": {"cell": {"a": 4.877, "b": 7.264, "c": 6.731, "beta": 93.69}, "sites": [["Sn", "2e", 0.0503, 0.25, 0.1698], ["Nb", "2e", 0.5428, 0.25, 0.7015], ["F", "2e", 0.3773, 0.25, 0.4175], ["F", "2e", 0.404, 0.25, 0.9849], ["F", "2e", 0.8494, 0.25, 0.5447], ["F", "4f", 0.2014, 0.571, 0.1486], ["F", "4f", 0.3193, 0.0399, 0.6942]], "relaxed_in": "r²SCAN+rVV10", "starting_structure": "a guess, made by putting other elements into another crystal's structure, and relaxing or resizing it with learned potentials"}, "values": {"gap_slope_with_pressure_meV_per_GPa": -99.0, "gap_slope_with_log_volume_eV": 3.68, "least_direct_gap_slope_with_log_volume_eV": null, "hydrostatic_bulk_modulus_GPa": 37.2}, "ground_state": {"method": "r²SCAN+rVV10", "program": "dft", "energy_above_hull_meV_per_atom": 0, "band_gap_eV": 3.51, "band_gap_with_spin_orbit_eV": 3.5, "magnetic_order": "none"}, "notes_on_the_results": {"notes": ["With 2% less and more volume (steps of 0.02 in ln V), and the shape and atoms relaxed, the pressure changes by +0.83 and −0.66 GPa, which is a bulk modulus of 37.2 GPa. Each 1% of volume changes a by 0.61%, b by 0.17% and c by 0.22%, and the angles too.", "The r²SCAN+rVV10 gap changes by −76 meV when squeezed and by +71 meV when stretched, so dE/d ln V is 3.68 eV and dE/dP is −99.0 meV per GPa.", "The least direct gap changes by −79 meV when squeezed and by +70 meV when stretched. Those make no single slope. The squeezed side alone gives a dE/d ln V of 3.93 eV and the stretched side 3.50, and neither counts as a result.", "Its elastic constants didn't settle whether the structure is mechanically stable, and these results are for it with its symmetry kept."]}, "run_times": {"this_property": ["r²SCAN+rVV10 relaxation in a fixed cell, 9 runs (18 atoms, 168 k-points): from 11 s (1 step) to 35 s (7 steps) on 16 vCPUs (AMD EPYC), summing to 3.7 min.", "r²SCAN+rVV10 single point with band energies, 3 runs (18 atoms, 40 k-points, bands at 54 k-points): 10 to 17 s each on 16 vCPUs (AMD EPYC), summing to 37 s.", "Together these used 69 vCPU-minutes."]}}